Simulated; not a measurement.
{"formula": "La2Rh4Bi3Sb", "space_group": "P-4m2", "property": "relaxed structure and formation energy", "method": {"name": "r²SCAN", "program": "dft", "known_error": "On compounds other than oxides and halides in our tests, it missed measured formation enthalpies by 0.06 eV per atom and volumes by 1.6% on average. Its competing phases and elements may have used any of our builds. Put on one zero, their energies agreed within 0.13 meV per atom in nine of ten, but about one magnetic run in fifty ended in another state."}, "notes": ["A learned potential took the relaxation's first steps, and DFT finished it. No distortion of lower symmetry was looked for, except any that an order of spins or orbitals brings, so the crystal may be unstable against one.", "The values with spin–orbit coupling rest on a further run, with no atom moved and the spins started along c. All the others leave it out. In our tests on four compounds of Pb, formation energies lay 0.12 eV per atom below measured enthalpies on average without the coupling, and 0.03 below with it.", "The hull is built from a list of measured and predicted phases of these elements, in the same method. Most of those were relaxed by a learned potential and then loosely by DFT, which in a few left the potential's cell as it was.", "In our tests the cohesive energies of 22 transition metals missed by 0.4 eV per atom on average, and a compound carries its elements' errors in proportion.", "Without spin–orbit coupling, which lowers free atoms of Tl, Pb, Bi and Po, the cohesive energy is too high.", "The states at the Fermi level are averaged over about 0.1 eV.", "A label such as Rh1 counts that element's sites, in the structure's order.", "Our list of phases has no other structure of this formula, so none was compared.", "The magnetic orders were compared without spin–orbit coupling, which is strong on Rh, and can change which is lowest."], "caution": "Some of these results are doubtful; see the notes after them.", "values": {"formation_energy_eV_per_atom": -0.666, "energy_above_hull_meV_per_atom": 38, "cohesive_energy_eV_per_atom": 4.57, "band_gap_eV": 0.0, "states_at_fermi_level_per_eV_per_atom": 0.56, "unenhanced_sommerfeld_coefficient_mJ_per_K2_per_mol_of_atoms": 1.33, "density_g_per_cm3": 10.31, "volume_Å3_per_atom": 23.17, "magnetic_order": "ferromagnetic", "kind_of_order_is_decided_in_this_method": false, "net_moment_μB_per_formula_unit": 0.96, "formation_energy_with_spin_orbit_eV_per_atom": -0.622, "band_gap_with_spin_orbit_eV": 0.0, "states_at_fermi_level_with_spin_orbit_per_eV_per_atom": 0.58, "dimensions_of_bonding": 3, "is_polar": false, "nearest_neighbours_Å": {"Rh–Bi": 2.65, "Rh–Sb": 2.65, "La–Rh": 3.51}, "neighbours": {"La": "8 Rh (4 at 3.51 and 4 at 3.60 Å), 6 Bi (4 at 3.52 and 2 at 3.56 Å) and 2 Sb at 3.56 Å [1 more Bi at 4.01 Å]", "Rh1 and Rh2": "4 Bi at 2.72 Å, 4 Rh at 3.31 Å and 4 La at 3.51 Å", "Rh3": "3 Bi at 2.65 Å, 2 Sb at 2.65 Å and 4 La at 3.60 Å", "Bi1": "4 Rh at 2.65 Å, 4 Sb at 3.31 Å and 4 La at 3.56 Å", "Bi2": "5 Rh (1 at 2.65 and 4 at 2.72 Å) and 4 La at 3.52 Å [1 more La at 4.01 Å]", "Sb": "4 Rh at 2.65 Å, 4 Bi at 3.31 Å and 4 La at 3.56 Å"}, "lowest_mixture_of_other_formulas": [{"formula": "RhBi", "space_group": "P6_3/mmc", "share_of_atoms": 0.3, "formation_energy_eV_per_atom": -0.192, "structure_is_from": "the Materials Project"}, {"formula": "LaRh3Sb2", "space_group": "C2/m", "share_of_atoms": 0.3, "formation_energy_eV_per_atom": -0.821, "structure_is_from": "Alexandria"}, {"formula": "La2Rh3Bi2", "space_group": "I2_13", "share_of_atoms": 0.233, "formation_energy_eV_per_atom": -0.778, "structure_is_from": "Alexandria"}, {"formula": "LaBi", "space_group": "Fm-3m", "share_of_atoms": 0.167, "formation_energy_eV_per_atom": -1.312, "structure_is_from": "the Materials Project"}], "energy_above_that_mixture_meV_per_atom": 38}, "structure": {"cell": {"a": 4.676, "c": 10.596}, "sites": [["La", "2g", 0, 0.5, 0.2464], ["Rh", "1a", 0, 0, 0], ["Rh", "1b", 0.5, 0.5, 0], ["Rh", "2g", 0, 0.5, 0.6185], ["Bi", "1c", 0.5, 0.5, 0.5], ["Bi", "2g", 0, 0.5, 0.8682], ["Sb", "1d", 0, 0, 0.5]], "relaxed_in": "r²SCAN", "before_relaxation": {"source": "a calculated one from the Alexandria database", "space_group": "P-4m2", "cell": {"a": 4.703, "c": 10.65}, "sites": [["La", "2g", 0, 0.5, 0.2457], ["Rh", "1a", 0, 0, 0], ["Rh", "1b", 0.5, 0.5, 0], ["Rh", "2g", 0, 0.5, 0.6204], ["Bi", "1c", 0.5, 0.5, 0.5], ["Bi", "2g", 0, 0.5, 0.869], ["Sb", "1d", 0, 0, 0.5]]}}, "notes_on_the_results": {"notes": ["The formation energy is relative to double hcp La, fcc Rh, rhombohedral Bi and rhombohedral Sb.", "The magnetic order is undecided, since the lowest states are too close to rank with confidence. DFT often gives a metal weak moments that the real one lacks, so this one's may not be real."]}, "run_times": {"relaxation_and_ground_state": ["The learned potential PET-MAD, first guess at the structure, which DFT may not use (10 atoms): 14 s on 4 vCPUs (AMD EPYC).", "r²SCAN single point, 15 runs (10 atoms): from 13 s (144 k-points, light settings) to 31 s (192 k-points, spin-polarised, light settings) on 4 vCPUs (AMD EPYC), summing to 6.3 min.", "r²SCAN single point, 15 runs (spin-polarised): from 16 s (20 atoms, 72 k-points, light settings) to 81 s (40 atoms, 48 k-points, light settings) on 16 vCPUs (AMD EPYC), summing to 9.2 min.", "r²SCAN relaxation, 4 runs: from 11 s (10 atoms, 192 k-points, 5 steps) to 43 s (10 atoms, 512 k-points, spin-polarised, 4 steps) on 16 vCPUs (AMD EPYC), summing to 1.8 min.", "r²SCAN single point, 4 runs (20 atoms, 72 k-points, spin-polarised, light settings): 72 s to 3.5 min each on 16 vCPUs, summing to 7.8 min.", "r²SCAN single point (10 atoms, 144 k-points, spin-polarised, light settings): 2.2 min on 4 vCPUs (AMD EPYC).", "r²SCAN single point with band energies (10 atoms, 512 k-points, bands at 121 k-points, spin-polarised): 30 s on 16 vCPUs (AMD EPYC).", "r²SCAN single point with density of states (10 atoms, 72 k-points, 576-point k-mesh for the density of states, spin-polarised): 22 s on 16 vCPUs (AMD EPYC).", "r²SCAN+SOC single point with density of states (10 atoms, 72 k-points, 576-point k-mesh for the density of states): 37 s on 16 vCPUs (AMD EPYC).", "Together these used 6.0 vCPU-hours."]}}